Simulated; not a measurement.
{"material": "amorphous SiO₂/largely crystalline HfO₂ with an oxide layer of 75% Ta and 25% Al", "family": "dipole layers between amorphous silica and largely crystalline hafnia", "design": {"dopant": "Al", "codopant": "Ta", "share": 75}, "added_cations_1e14_per_cm2": {"Al": 1.81, "Ta": 5.44}, "method": "Learned potentials made this structure. NEP89 quenched the two films, and PET-MAD relaxed them, and then, with every mass set to 25 u, melted the middle of the stack at 5000 K, held it at 3200 K for 4.5 ps, cooled it to 1400 K in 9 ps and then to 100 K, and relaxed it. r²SCAN at 500 eV (PAW, Γ point, dipole correction) then relaxed it for up to 12 steps, towards 0.12 eV/Å. Atoms tagged 0 stayed where the potentials put them, and those tagged 2 moved as one body. The undoped stacks' and crystalline oxides' values were calculated beforehand in the DFT code, with the same PAW files. A threshold shift is the vacuum step of a blank, which is the same stack with a layer of HfO₂, less this stack's.", "check_against_measurements": "This method missed its check: for six elements, differences between mean shifts were 0.32 V off, where 0.25 was allowed and predicting no change gives 0.44. That supports a large change's direction, and not its size. The other quantities are unchecked. Measured with Al alone, in other stacks: +40 mV for each 10¹⁴/cm² (Suarez-Segovia et al., IEEE Electron Device Letters), and +0.12 V for 0.56 nm of its oxide (Zheng et al., IEEE Transactions on Electron Devices, 2022).", "limits": "There is no silicon channel, gate metal or fixed charge, and the layer was put at the interface by hand. The potentials have no explicit long-range electrostatics. PET-MAD's energies favour large dipoles more than r²SCAN's do, so it probably exaggerates differences between layers. The slab's free faces can set its gap. The melt's height is fixed by an assumed volume for each oxide, which the added thickness mostly repeats.", "note": "This is one small glass. Its step scatters from glass to glass by 0.6 to 1.2 V, depending on the layer, so only the mean of many is a prediction. A state's shares are as the DFT code divides it among the atoms, and another division would give other shares.", "zero_of_the_shifts": "The blank only adds HfO₂ to HfO₂, which should shift nothing, yet its vacuum step lies 0.26 ± 0.05 V from that of the stack with no layer, for an unknown cause. So the zero of these shifts is unsure by about that much, and those from the blank were mostly more negative than the measured ones.", "threshold_shift_of_all_cells_V": {"mean": 0.017, "standard_error": 0.079, "cells": 126, "mean_from_the_stack_with_no_layer": 0.278}, "r2SCAN": {"vacuum_step_hafnia_less_silica_eV": -1.395, "slab_gap_eV": 3.922, "highest_filled_state_shares": {"O": 0.95, "Si": 0.0, "Hf": 0.05, "Ta": 0.0, "Al": 0.0}, "lowest_empty_state_shares": {"O": 0.36, "Si": 0.01, "Hf": 0.11, "Ta": 0.51, "Al": 0.0}, "threshold_shift_V": -0.28, "largest_force_left_eV_per_angstrom": 0.22, "dopants": {"Al": {"effective_coordination_number": 4.74, "oxygen_bond_angstrom": 1.846, "share_of_its_oxygens_on_Si": 0.0, "share_of_its_oxygens_on_Hf": 0.5}, "Ta": {"effective_coordination_number": 4.83, "oxygen_bond_angstrom": 1.928, "share_of_its_oxygens_on_Si": 0.19, "share_of_its_oxygens_on_Hf": 0.75}}, "Si_O_Si_bridges": 45, "oxygens_on_one_Si": 7, "O_O_bonds": 0}, "structure_from_the_learned_potentials": {"cell_angstrom": [10.5, 10.5, 30.0], "elements": "O O O Si O O O Si Si Si O O O O Si O O O O O O O O O O Si Si O O O Si Si O Si O O Si O O O Si Si Si O Si O O Si O O O O O O O O Si O Si O O Si Si O Si O Si Si O Si O O O Hf O O Hf O O Hf O O O Hf O O Hf Hf Hf O O Hf Hf O O O Hf Hf O O O O O O O Hf O Hf Hf Hf O O O O O O O Hf O O Hf O O Hf O Hf O O O Hf Hf O Hf O O O O O O O O Hf Hf O Ta O O O O O O Ta O O Al Ta O O O O O O O Ta O Al O Ta O Ta", "tags": "10011101101011011000001010011010111000100000101001110010001011000011011122122111111212222111221121222212211112121222111122112111111121211222212111111111111111111111111111", "positions_angstrom": [[0.471, 0.924, 12.726], [8.244, 7.063, 5.407], [1.873, 1.411, 7.226], [3.161, 3.922, 12.284], [0.626, 6.789, 12.803], [2.181, 6.303, 10.452], [1.326, 9.439, 7.495], [7.357, 6.28, 11.284], [9.896, 2.695, 9.842], [7.905, 9.722, 8.702], [6.908, 2.413, 12.754], [9.821, 8.393, 6.685], [8.568, 6.773, 12.258], [2.301, 2.76, 12.996], [4.308, 3.884, 6.615], [2.972, 0.296, 12.178], [5.708, 3.201, 10.396], [9.495, 9.501, 9.032], [7.973, 9.884, 5.491], [5.726, 4.216, 5.892], [7.394, 2.097, 5.759], [3.8, 10.243, 7.72], [9.697, 8.905, 14.086], [7.485, 3.846, 7.808], [7.583, 5.976, 9.693], [7.238, 3.66, 6.195], [0.405, 1.994, 6.975], [9.279, 2.97, 13.186], [6.811, 4.95, 12.006], [1.698, 5.361, 7.962], [6.085, 9.099, 11.142], [2.68, 9.256, 8.343], [3.213, 3.866, 10.656], [3.083, 9.472, 11.269], [0.53, 2.924, 11.01], [7.784, 0.582, 7.821], [1.443, 4.853, 6.431], [3.001, 4.612, 5.921], [0.934, 3.747, 16.036], [8.394, 4.509, 5.417], [8.338, 4.94, 8.666], [3.43, 1.327, 7.615], [1.965, 6.646, 8.901], [0.536, 7.417, 8.958], [10.055, 2.091, 12.084], [4.382, 4.26, 8.219], [9.281, 4.161, 9.683], [0.031, 8.687, 8.088], [7.431, 8.528, 7.663], [2.241, 9.612, 9.887], [4.575, 9.319, 10.688], [6.297, 9.973, 12.492], [0.649, 3.451, 6.338], [0.347, 5.81, 5.628], [7.053, 9.721, 10.032], [4.195, 2.248, 6.528], [9.213, 5.822, 5.943], [9.158, 5.789, 7.57], [6.048, 3.524, 11.966], [9.852, 1.128, 6.095], [2.745, 5.412, 12.762], [2.022, 1.172, 13.179], [8.248, 0.815, 6.267], [3.086, 7.684, 8.282], [8.273, 8.459, 6.248], [10.147, 2.132, 8.37], [2.049, 6.676, 12.026], [4.298, 3.345, 9.583], [3.798, 1.894, 9.088], [7.912, 2.816, 14.149], [2.708, 8.161, 12.162], [6.305, 7.518, 11.37], [9.331, 1.092, 22.318], [5.408, 9.928, 23.018], [4.065, 5.212, 19.428], [4.134, 2.786, 24.216], [5.607, 6.249, 22.706], [3.108, 2.332, 19.877], [9.637, 8.012, 21.775], [3.02, 8.343, 20.613], [6.29, 0.284, 18.908], [4.951, 9.362, 20.694], [9.224, 6.737, 18.078], [3.027, 7.811, 23.962], [10.157, 5.778, 20.686], [1.239, 4.462, 22.523], [5.501, 2.716, 22.676], [7.961, 1.049, 23.854], [0.57, 6.458, 22.506], [8.372, 2.242, 19.834], [5.583, 2.983, 20.374], [4.89, 1.708, 18.91], [2.787, 4.465, 23.825], [3.588, 9.766, 24.411], [9.136, 3.825, 22.066], [7.341, 6.942, 21.732], [0.169, 2.66, 22.783], [1.455, 1.1, 19.664], [6.206, 8.197, 23.507], [7.056, 6.036, 24.203], [3.993, 4.369, 22.18], [6.521, 4.434, 22.299], [1.408, 7.676, 18.834], [8.921, 9.57, 23.816], [1.333, 8.406, 23.053], [8.736, 5.478, 16.653], [2.121, 8.849, 16.274], [3.491, 10.314, 15.962], [6.007, 4.655, 19.25], [8.182, 7.67, 23.377], [7.811, 1.207, 14.645], [9.33, 2.719, 24.335], [0.753, 2.78, 20.676], [1.656, 2.795, 24.388], [1.757, 6.22, 24.267], [1.311, 0.803, 22.847], [3.921, 7.795, 18.956], [8.577, 6.957, 20.049], [8.749, 3.558, 15.499], [7.314, 9.384, 15.225], [10.418, 9.899, 22.254], [4.061, 7.839, 22.304], [10.37, 6.526, 15.624], [2.542, 4.229, 20.545], [6.345, 0.106, 24.593], [6.101, 7.674, 15.583], [6.71, 5.352, 17.197], [10.148, 0.027, 20.176], [7.909, 6.702, 15.037], [8.397, 0.453, 19.157], [9.48, 3.863, 19.981], [2.354, 0.689, 14.67], [8.093, 4.362, 23.701], [7.861, 5.006, 19.856], [6.624, 0.987, 22.289], [2.255, 6.417, 20.999], [9.451, 3.971, 17.898], [6.855, 2.801, 24.184], [9.486, 6.095, 23.713], [4.011, 0.989, 22.34], [4.212, 6.077, 24.225], [9.176, 10.26, 15.638], [2.886, 1.185, 23.986], [1.99, 9.956, 20.681], [5.884, 8.653, 19.174], [3.635, 3.822, 16.293], [5.006, 6.039, 15.304], [1.789, 4.667, 18.724], [6.323, 6.846, 19.479], [9.051, 1.663, 10.819], [4.669, 3.682, 12.788], [10.166, 2.544, 16.608], [10.007, 9.073, 16.983], [0.704, 1.689, 17.978], [2.77, 6.374, 18.683], [6.211, 0.117, 14.255], [2.339, 6.26, 16.926], [7.817, 8.91, 19.598], [4.874, 9.111, 14.77], [6.503, 3.585, 14.802], [8.713, 0.96, 17.27], [5.629, 3.206, 17.789], [5.754, 8.524, 17.282], [0.85, 7.751, 17.035], [5.005, 1.106, 15.216], [2.17, 4.512, 16.926], [10.381, 1.246, 15.284], [9.579, 7.131, 13.851], [3.542, 0.583, 17.82], [5.396, 4.359, 16.036]]}, "structure_after_r2SCAN": {"cell_angstrom": [10.5, 10.5, 30.0], "elements": "O O O Si O O O Si Si Si O O O O Si O O O O O O O O O O Si Si O O O Si Si O Si O O Si O O O Si Si Si O Si O O Si O O O O O O O O Si O Si O O Si Si O Si O Si Si O Si O O O Hf O O Hf O O Hf O O O Hf O O Hf Hf Hf O O Hf Hf O O O Hf Hf O O O O O O O Hf O Hf Hf Hf O O O O O O O Hf O O Hf O O Hf O Hf O O O Hf Hf O Hf O O O O O O O O Hf Hf O Ta O O O O O O Ta O O Al Ta O O O O O O O Ta O Al O Ta O Ta", "tags": "10011101101011011000001010011010111000100000101001110010001011000011011122122111111212222111221121222212211112121222111122112111111121211222212111111111111111111111111111", "positions_angstrom": [[0.816, 0.749, 12.525], [8.244, 7.063, 5.407], [1.873, 1.411, 7.226], [3.383, 3.831, 12.307], [0.854, 6.51, 12.695], [2.302, 6.246, 10.408], [1.326, 9.439, 7.495], [7.429, 6.291, 11.246], [9.933, 2.681, 9.841], [7.905, 9.722, 8.702], [7.326, 2.59, 12.508], [9.821, 8.393, 6.685], [8.775, 6.541, 12.116], [2.454, 2.694, 12.984], [4.308, 3.884, 6.615], [3.286, 0.244, 12.103], [5.831, 3.181, 10.304], [9.495, 9.501, 9.032], [7.973, 9.884, 5.491], [5.726, 4.216, 5.892], [7.394, 2.097, 5.759], [3.8, 10.243, 7.72], [9.936, 8.636, 13.912], [7.485, 3.846, 7.808], [7.579, 6.01, 9.648], [7.238, 3.66, 6.195], [0.405, 1.994, 6.975], [9.643, 2.724, 13.166], [6.644, 5.083, 11.948], [1.698, 5.361, 7.962], [6.143, 9.146, 11.156], [2.68, 9.256, 8.343], [3.359, 3.838, 10.688], [3.209, 9.403, 11.22], [0.659, 2.913, 10.908], [7.784, 0.582, 7.821], [1.443, 4.853, 6.431], [3.001, 4.612, 5.921], [1.282, 3.506, 15.759], [8.394, 4.509, 5.417], [8.338, 4.94, 8.666], [3.43, 1.327, 7.615], [1.965, 6.646, 8.901], [0.536, 7.417, 8.958], [10.354, 1.924, 11.982], [4.382, 4.26, 8.219], [9.203, 4.108, 9.731], [0.031, 8.687, 8.088], [7.431, 8.528, 7.663], [2.287, 9.598, 9.902], [4.66, 9.143, 10.574], [6.16, 10.042, 12.516], [0.649, 3.451, 6.338], [0.347, 5.81, 5.628], [7.101, 9.797, 10.062], [4.195, 2.248, 6.528], [9.213, 5.822, 5.943], [9.158, 5.789, 7.57], [6.208, 3.526, 11.866], [9.852, 1.128, 6.095], [3.111, 5.378, 12.734], [2.307, 1.075, 13.109], [8.248, 0.815, 6.267], [3.086, 7.684, 8.282], [8.273, 8.459, 6.248], [10.147, 2.132, 8.37], [2.298, 6.571, 11.988], [4.38, 3.321, 9.564], [3.798, 1.894, 9.088], [8.177, 2.616, 13.984], [2.836, 8.104, 12.141], [6.551, 7.631, 11.497], [10.085, 0.798, 22.036], [6.162, 9.635, 22.736], [4.546, 4.822, 18.976], [4.888, 2.492, 23.934], [6.361, 5.955, 22.424], [3.708, 2.019, 19.728], [10.449, 7.701, 21.494], [3.655, 8.109, 20.401], [6.849, -0.16, 18.615], [5.487, 9.17, 20.41], [9.845, 6.428, 17.841], [3.781, 7.518, 23.68], [10.909, 5.378, 20.46], [1.993, 4.168, 22.241], [6.255, 2.422, 22.394], [8.715, 0.755, 23.572], [1.324, 6.164, 22.224], [8.952, 1.867, 19.582], [6.23, 2.572, 20.198], [5.451, 1.282, 18.822], [3.541, 4.171, 23.543], [4.342, 9.473, 24.129], [9.834, 3.496, 21.781], [8.221, 6.572, 21.489], [0.923, 2.366, 22.5], [2.094, 0.746, 19.28], [6.961, 7.904, 23.225], [7.81, 5.743, 23.921], [4.748, 4.075, 21.898], [7.276, 4.141, 22.017], [1.714, 7.403, 18.685], [9.675, 9.276, 23.534], [2.087, 8.113, 22.771], [9.069, 5.132, 16.482], [2.279, 8.652, 16.177], [3.643, 10.068, 15.953], [6.553, 4.341, 19.197], [8.936, 7.377, 23.095], [8.011, 0.97, 14.396], [10.084, 2.425, 24.053], [1.359, 2.438, 20.377], [2.41, 2.501, 24.106], [2.512, 5.926, 23.985], [2.065, 0.509, 22.565], [4.336, 7.578, 18.645], [9.474, 6.626, 19.875], [9.023, 3.324, 15.358], [7.576, 9.097, 15.096], [11.173, 9.605, 21.972], [4.815, 7.545, 22.022], [10.635, 6.241, 15.428], [3.132, 3.896, 20.24], [7.099, -0.188, 24.311], [6.406, 7.312, 15.448], [7.138, 4.931, 17.198], [10.738, -0.316, 19.836], [8.161, 6.352, 14.883], [8.965, 0.075, 18.886], [10.072, 3.474, 19.717], [2.692, 0.556, 14.581], [8.847, 4.069, 23.419], [8.502, 4.805, 19.559], [7.378, 0.694, 22.007], [2.941, 6.151, 20.633], [9.901, 3.664, 17.662], [7.609, 2.508, 23.902], [10.24, 5.801, 23.431], [4.765, 0.696, 22.058], [4.966, 5.783, 23.943], [9.455, 9.99, 15.436], [3.641, 0.891, 23.704], [2.514, 9.653, 20.484], [6.491, 8.174, 19.109], [3.934, 3.446, 16.208], [5.328, 5.682, 15.421], [2.17, 4.348, 18.539], [6.413, 6.439, 19.902], [9.264, 1.516, 10.796], [4.866, 3.398, 12.769], [10.558, 2.259, 16.347], [10.224, 8.837, 16.843], [1.138, 1.444, 17.7], [3.155, 6.132, 18.519], [6.384, -0.129, 14.357], [2.588, 6.005, 16.762], [8.379, 8.464, 19.469], [5.078, 8.848, 14.966], [6.736, 3.216, 14.754], [9.085, 0.763, 17.024], [6.057, 2.788, 17.704], [6.637, 7.755, 17.278], [1.055, 7.424, 16.937], [5.306, 0.838, 15.467], [2.487, 4.246, 16.74], [10.678, 0.942, 15.021], [9.809, 6.858, 13.698], [3.755, 0.24, 17.898], [5.709, 3.945, 16.07]]}, "run_times": ["melt and quench of 2 cells with the learned potential PET-MAD, 64 runs (170 atoms): 2,696 to 5,265 s each on 4 vCPUs (AMD EPYC, Intel Xeon).", "r²SCAN relaxation, 128 runs (170 atoms): 122 to 1,030 s each on 16 vCPUs (AMD EPYC, Intel Xeon).", "HSE06 single point, 4 runs (170 atoms): 577 to 1,175 s each on 16 vCPUs (Intel Xeon)."]}